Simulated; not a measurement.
{"material": "amorphous In₆₄Zn₃₁W₅ oxide", "family": "amorphous oxide semiconductors", "design": {"base": "In", "second": "W", "second_percent": 5, "third": "Zn", "third_percent": 31, "fourth": null, "fourth_percent": 0}, "nominal_atomic_percent": {"In": 26.45, "O": 58.68, "W": 2.07, "Zn": 12.81}, "method": "One cell of this glass, which learned potentials quenched from the melt and DFT then relaxed. One cell's values scatter about the glass's. Springs kept the hot anions from pairing. So fast a quench leaves more disorder than a real glass has, and the composition may really crystallise or unmix. VASP then calculated the cells in r²SCAN+rVV10 at one k-point, without spin. A cell counts as relaxed if no force is over 0.15 eV/Å. A learned potential proposes how the ions follow a strain or a field, and directions in which it slides are pinned. That can leave one cell's modulus a fifth too high. The moduli are Voigt's averages, an upper bound. Neighbours are counted within 1.32 times the cation's usual distance to its three nearest anions, and their means are over the cations. The mean bond length averages each kind of bond's median. The formation energy is from the elements' crystals and molecules, whose runs had their own cutoff and k-meshes, with no correction. The electrons' responses are plain r²SCAN's. ε∞ is from our DFT code, by perturbation theory on a 3×3×3 mesh, with the cells as VASP had relaxed them. The ions' part of κ is VASP's, with Born charges from a finite field at one k-point. The spectrum is VASP's, of independent electrons on a 3×3×3 mesh, with the empty bands raised by HSE06's shift. Tauc's line is fitted where α is 30,000 to 200,000 per cm, and no gap is given where it ends well below the cells' lowest transitions. The index is at 633 nm, from our DFT code's ε∞, with that spectrum's dispersion.", "check_against_measurements": {"summary": "Against measurements on dense films and bulk glasses of oxides and oxynitrides, this method's mean error, and its root-mean-square error in a change, were: density 1% low and 5% (45 cases); Young's modulus 18% low and 21% (29 cases); index 1% high and 3% (34 cases); dielectric constant κ 3% low and 37% (76 cases); Tauc gap 13% low and 23% (31 cases, and 1 with no value). Over amorphous materials of all sorts, they were 1% high and 2% for 50 bond lengths, and 1% high and 13% for 53 coordination numbers. No formation energy or thermal conductivity was compared. Those cases had ε∞ from VASP's finite field at one k-point, so the index and κ with our DFT code's ε∞ haven't been compared with measurements.", "properties": {"density": {"bar": "met", "least_change_taken_as_resolved": "12%"}, "Young's modulus": {"bar": "missed, with an error in a change of 21% (23% among films), against a bar of 11% and 64% for predicting no change", "least_change_taken_as_resolved": "26%"}, "refractive index": {"bar": "missed, with an error in a change of 4.1% among films, against a bar of 3.5% and 19% for predicting no change", "least_change_taken_as_resolved": "7%"}, "dielectric constant κ": {"bar": "missed, with an error in a change of 37% (45% among films), against a bar of 15% and 90% for predicting no change", "least_change_taken_as_resolved": "57%"}, "mean bond length": {"bar": "missed, with an error in a change of 2.7% among films, against a bar of 2% and 22% for predicting no change", "least_change_taken_as_resolved": "4%"}, "mean coordination number": {"bar": "missed, with an error in a change of 13% (15% among films), against a bar of 10% and 69% for predicting no change", "least_change_taken_as_resolved": "17%"}}}, "atoms_in_the_cell": {"In": 26, "O": 58, "W": 2, "Zn": 13}, "density_g_per_cm3": 6.559, "youngs_modulus_gpa": 98.554, "mean_coordination": 5.024, "mean_bond_length_angstrom": 2.091, "formation_energy_ev_per_atom": -1.755, "static_dielectric_constant": 15.318, "refractive_index": 2.19, "bulk_modulus_gpa": 105.431, "shear_modulus_gpa": 36.659, "electronic_dielectric_constant": 4.468, "hse06_gap_between_levels_at_gamma_ev": 2.197, "failures": [], "structure_from_the_learned_potential": {"cubic_cell_side_angstrom": 10.944, "positions_angstrom": {"In": [[6.277, 6.597, 5.63], [8.24, 7.6, 3.572], [9.028, 10.28, 9.648], [0.028, 2.676, 5.314], [6.412, 10.223, 4.832], [0.015, 4.583, 7.789], [3.465, 9.01, 10.595], [3.771, 6.242, 8.277], [8.352, 1.394, 7.127], [8.63, 4.702, 5.355], [10.591, 8.466, 1.378], [10.264, 10.121, 4.62], [2.638, 6.967, 2.358], [1.429, 3.474, 2.128], [2.452, 10.192, 2.769], [6.248, 0.918, 9.508], [5.634, 2.725, 5.935], [7.007, 3.567, 0.779], [9.834, 2.658, 10.499], [0.142, 6.903, 5.058], [4.007, 3.766, 10.606], [3.626, 10.904, 7.395], [8.129, 1.887, 3.258], [4.885, 1.211, 1.87], [2.875, 4.942, 5.356], [7.167, 4.279, 8.345]], "O": [[4.762, 7.72, 9.468], [10.101, 0.83, 5.987], [7.558, 0.143, 10.928], [5.339, 4.938, 9.215], [9.015, 3.507, 7.139], [1.642, 10.481, 7.681], [4.711, 10.388, 9.106], [8.363, 9.44, 5.182], [1.71, 3.22, 4.188], [10.913, 4.908, 5.724], [3.85, 0.602, 3.592], [6.897, 7.717, 7.238], [7.066, 1.322, 5.205], [9.399, 3.226, 4.134], [7.437, 5.864, 0.34], [0.497, 8.765, 5.927], [3.196, 2.682, 1.405], [4.292, 6.43, 6.089], [6.256, 8.138, 4.124], [2.698, 8.085, 7.268], [9.803, 1.202, 8.94], [5.245, 4.801, 1.21], [4.431, 3.779, 4.514], [8.404, 8.193, 1.556], [9.003, 0.059, 2.892], [7.858, 8.37, 9.834], [10.352, 10.214, 0.343], [4.864, 9.754, 6.184], [6.659, 4.592, 6.319], [6.406, 2.242, 7.825], [0.424, 6.769, 7.912], [2.492, 4.771, 7.371], [5.483, 2.157, 0.052], [10.08, 9.143, 8.122], [3.46, 8.593, 3.669], [1.616, 8.627, 9.597], [10.33, 6.893, 10.88], [3.07, 2.183, 9.485], [0.568, 2.008, 0.847], [2.914, 5.581, 10.156], [0.862, 2.627, 7.212], [8.95, 6.792, 5.477], [8.637, 5.922, 8.8], [0.055, 4.232, 9.789], [3.719, 1.849, 6.439], [4.349, 7.666, 1.206], [10.376, 8.124, 3.447], [1.987, 6.373, 4.246], [7.168, 5.578, 3.849], [3.331, 10.781, 0.845], [7.898, 3.204, 9.903], [1.713, 8.596, 1.465], [1.361, 5.445, 1.632], [7.489, 10.64, 8.111], [6.101, 10.427, 2.617], [8.851, 2.783, 1.428], [6.294, 2.65, 2.69], [0.732, 0.171, 3.386]], "W": [[8.577, 6.831, 10.323], [0.962, 8.496, 7.905]], "Zn": [[2.307, 1.353, 0.076], [1.069, 5.62, 10.643], [2.668, 2.905, 7.825], [3.192, 2.052, 4.492], [5.662, 4.517, 3.122], [3.624, 8.256, 5.551], [5.288, 6.37, 10.902], [8.624, 8.457, 6.889], [7.762, 10.073, 1.567], [5.177, 8.686, 2.604], [0.306, 0.838, 7.732], [10.542, 0.579, 1.773], [5.93, 8.96, 8.285]]}}, "structure_relaxed_by_dft": {"cubic_cell_side_angstrom": 10.911, "positions_angstrom": {"In": [[6.256, 6.576, 5.619], [8.215, 7.575, 3.551], [8.983, 10.249, 9.618], [0.037, 2.642, 5.281], [6.386, 10.195, 4.833], [0.02, 4.571, 7.761], [3.478, 8.993, 10.552], [3.758, 6.227, 8.248], [8.318, 1.385, 7.098], [8.611, 4.686, 5.327], [10.572, 8.438, 1.364], [10.238, 10.095, 4.604], [2.65, 6.936, 2.343], [1.416, 3.457, 2.105], [2.442, 10.168, 2.766], [6.204, 0.927, 9.479], [5.61, 2.721, 5.908], [6.986, 3.575, 0.787], [9.797, 2.642, 10.461], [0.148, 6.895, 5.051], [3.993, 3.75, 10.577], [3.615, 10.898, 7.395], [8.095, 1.856, 3.24], [4.875, 1.206, 1.863], [2.843, 4.915, 5.333], [7.15, 4.267, 8.312]], "O": [[4.753, 7.699, 9.427], [10.07, 0.82, 5.973], [7.518, 0.151, 10.893], [5.313, 4.906, 9.172], [8.985, 3.502, 7.122], [1.642, 10.449, 7.693], [4.68, 10.361, 9.107], [8.335, 9.426, 5.173], [1.706, 3.218, 4.166], [10.886, 4.889, 5.685], [3.861, 0.58, 3.596], [6.878, 7.677, 7.224], [7.045, 1.324, 5.188], [9.363, 3.192, 4.12], [7.389, 5.826, 0.336], [0.511, 8.761, 5.909], [3.184, 2.664, 1.399], [4.271, 6.395, 6.065], [6.238, 8.115, 4.116], [2.696, 8.056, 7.256], [9.747, 1.197, 8.902], [5.195, 4.794, 1.22], [4.408, 3.77, 4.497], [8.381, 8.133, 1.517], [8.988, 0.036, 2.88], [7.822, 8.35, 9.802], [10.324, 10.187, 0.33], [4.852, 9.732, 6.198], [6.634, 4.574, 6.286], [6.373, 2.233, 7.798], [0.416, 6.741, 7.877], [2.46, 4.772, 7.352], [5.475, 2.166, 0.062], [10.051, 9.118, 8.112], [3.453, 8.571, 3.659], [1.613, 8.578, 9.593], [10.305, 6.857, 10.851], [3.109, 2.133, 9.434], [0.569, 1.993, 0.819], [2.904, 5.562, 10.13], [0.863, 2.617, 7.185], [8.923, 6.779, 5.466], [8.627, 5.892, 8.787], [0.062, 4.204, 9.761], [3.703, 1.851, 6.412], [4.346, 7.654, 1.199], [10.341, 8.116, 3.436], [1.99, 6.374, 4.235], [7.164, 5.562, 3.818], [3.337, 10.745, 0.847], [7.87, 3.192, 9.875], [1.715, 8.574, 1.474], [1.344, 5.433, 1.64], [7.447, 10.588, 8.072], [6.103, 10.41, 2.613], [8.835, 2.775, 1.431], [6.27, 2.648, 2.691], [0.747, 0.224, 3.401]], "W": [[8.544, 6.811, 10.309], [0.964, 8.472, 7.895]], "Zn": [[2.3, 1.332, 0.057], [1.056, 5.616, 10.608], [2.663, 2.913, 7.809], [3.175, 2.034, 4.469], [5.63, 4.519, 3.118], [3.605, 8.233, 5.535], [5.27, 6.353, 10.864], [8.598, 8.443, 6.878], [7.743, 10.022, 1.548], [5.169, 8.668, 2.598], [0.303, 0.835, 7.721], [10.509, 0.589, 1.765], [5.912, 8.949, 8.244]]}}, "run_times": ["r²SCAN response to a field in our DFT code, 4 runs (97 to 99 atoms): 28 to 36 s each on one H100."]}